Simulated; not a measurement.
{"formula": "CsCeSnSe3", "space_group": "P2_1/m", "property": "relaxed structure and formation energy", "method": {"name": "r²SCAN+rVV10", "program": "dft", "known_error": "On compounds with a large volume per atom in our tests, it missed measured formation enthalpies by 0.06 eV per atom and volumes by 1.7% on average. Its competing phases and elements may have used any of our builds. Put on one zero, their energies agreed within 0.13 meV per atom in nine of ten, but about one magnetic run in fifty ended in another state."}, "notes": ["A learned potential took the relaxation's first steps, and DFT finished it. No distortion of lower symmetry was looked for, except any that an order of spins or orbitals brings, so the crystal may be unstable against one.", "The values with spin–orbit coupling rest on a further run, with no atom moved and the spins started along c. All the others leave it out.", "The hull is built from a list of measured and predicted phases of these elements, in the same method. Most of those were relaxed by a learned potential and then loosely by DFT, which in a few left the potential's cell as it was.", "A label such as Se1 counts that element's sites, in the structure's order.", "The formation energy is relative to bcc Cs, fcc Ce, grey Sn and trigonal Se.", "Our list of phases has no other structure of this formula, so none was compared.", "r²SCAN leaves the 4f electron of trivalent Ce at the Fermi level, which can make an insulator a metal. A partly filled 4f shell has several states in r²SCAN, and a calculation can end in one that is up to 0.1 eV per atom above the lowest.", "Beside the open 4f shell of trivalent Ce, Eu or Yb, the gap in r²SCAN+rVV10 usually opens at the 4f levels, and was 4 to 8 times too narrow in our tests on five oxides.", "r²SCAN+rVV10 can choose the wrong magnetic order, or give one to a crystal that really has none.", "The moment on Ce is the spin alone, without the orbital moment, which opposes the spin and is usually larger."], "caution": "Some of these results are doubtful; see the notes after them.", "structure": {"cell": {"a": 9.198, "b": 4.28, "c": 11.687, "beta": 108.77}, "sites": [["Cs", "2e", 0.2361, 0.25, 0.2738], ["Ce", "2e", 0.6436, 0.25, 0.1534], ["Sn", "2e", 0.1356, 0.25, 0.5605], ["Se", "2e", 0.1123, 0.25, 0.7792], ["Se", "2e", 0.5888, 0.25, 0.8923], ["Se", "2e", 0.6635, 0.25, 0.4166]], "relaxed_in": "r²SCAN+rVV10", "before_relaxation": {"source": "a calculated one from the Alexandria database", "space_group": "P2_1/m", "cell": {"a": 9.295, "b": 4.377, "c": 11.858, "beta": 109.03}, "sites": [["Cs", "2e", 0.2327, 0.25, 0.2685], ["Ce", "2e", 0.6436, 0.25, 0.1522], ["Sn", "2e", 0.1414, 0.25, 0.5659], ["Se", "2e", 0.119, 0.25, 0.7863], ["Se", "2e", 0.5834, 0.25, 0.8936], ["Se", "2e", 0.6632, 0.25, 0.4088]]}}, "values": {"formation_energy_eV_per_atom": -1.486, "energy_above_hull_meV_per_atom": 23, "cohesive_energy_eV_per_atom": 4.27, "band_gap_eV": 0.39, "gap_is_direct": false, "least_direct_gap_eV": 0.49, "density_g_per_cm3": 4.79, "volume_Å3_per_atom": 36.3, "magnetic_order": "ferromagnetic", "kind_of_order_is_decided_in_this_method": false, "net_moment_μB_per_formula_unit": 1.0, "formation_energy_with_spin_orbit_eV_per_atom": -1.482, "band_gap_with_spin_orbit_eV": 0.34, "dimensions_of_bonding": 3, "is_polar": false, "nearest_neighbours_Å": {"Sn–Se": 2.63, "Ce–Se": 2.93, "Cs–Se": 3.6}, "neighbours": {"Cs": "7 Se (2 at 3.60, 3 at 3.74 and 2 at 4.05 Å) and 1 Sn at 3.75 Å", "Ce": "6 Se (1 at 2.93, 2 at 2.95 and 3 at 3.02 Å) [CeSe₆ octahedron, angles 86 to 98°]", "Sn": "3 Se (1 at 2.63 and 2 at 2.78 Å) and 2 Sn at 3.25 Å [SnSe₃, with angles of 100°]", "Se1": "1 Sn at 2.63 Å, 2 Ce at 3.02 Å and 2 Cs at 3.74 Å", "Se2": "3 Ce (1 at 2.93 and 2 at 2.95 Å) and 2 Cs at 3.60 Å", "Se3": "2 Sn at 2.78 Å, 1 Ce at 3.02 Å and 3 Cs (1 at 3.74 and 2 at 4.05 Å)"}, "shortest_distances_of_other_pairs_Å": {"Ce–Sn": 3.94}, "lowest_mixture_of_other_formulas": [{"formula": "CsCeSe2", "space_group": "R-3m", "share_of_atoms": 0.667, "formation_energy_eV_per_atom": -2.023, "structure_is_by_analogy": true}, {"formula": "SnSe", "space_group": "Pnma", "share_of_atoms": 0.333, "formation_energy_eV_per_atom": -0.478, "structure_is_from": "the Materials Project"}], "energy_above_that_mixture_meV_per_atom": 23}, "notes_on_the_results": {"notes": ["Another state ties with parallel spins, which are shown by convention.", "The lowest orders that were compared lie within 1 meV per magnetic atom of each other, so in this method the crystal would order only below about 10 K, if at all, unless other pairs of spins couple more strongly.", "Through its 6 Se, Ce shares edges with 4 Ce and 2 Sn. Through its 3 Se, Sn shares edges with 2 Ce, and corners with 2 Sn (Sn–Se–Sn 100°). That count leaves out Cs.", "The magnetic order is undecided, since the lowest states are too close to rank with confidence.", "The band gap runs from the top of the valence bands at a point near k = (0.08, 0.43, −0.47) in the majority spin to the bottom of the conduction bands at Γ in the other. The least direct gap within one spin lies at Γ. Here k is in the reciprocal axes of the conventional cell."]}, "run_times": {"relaxation_and_ground_state": ["The learned potential PET-MAD, first guess at the structure, which DFT may not use (12 atoms): 7 s on 4 vCPUs (AMD EPYC).", "r²SCAN+rVV10 single point, 4 runs (12 atoms, spin-polarised): from 96 s to 10 min (both of those: 30 k-points, light settings) on 4 vCPUs (Intel Xeon), summing to 17 min.", "r²SCAN+rVV10 single point, 11 runs (spin-polarised): from 12 s (12 atoms, 36 k-points, light settings) to 3.3 min (24 atoms, 18 k-points, light settings) on 16 vCPUs, summing to 11 min.", "r²SCAN+rVV10 relaxation, 3 runs (12 atoms, spin-polarised): from 3.8 min (96 k-points, 6 steps) to 8.5 min (48 k-points, 11 steps) on 16 vCPUs, summing to 16 min.", "r²SCAN+rVV10 single point (12 atoms, 30 k-points, light settings): 18 s on 4 vCPUs (Intel Xeon).", "r²SCAN+rVV10 single point (24 atoms, 16 k-points, spin-polarised, light settings): 35 s on 16 vCPUs (Intel Xeon).", "r²SCAN+rVV10 relaxation (24 atoms, 48 k-points, spin-polarised, 2 steps): 84 s on 16 vCPUs (Intel Xeon).", "r²SCAN+rVV10 single point with band energies, 3 runs (12 atoms, spin-polarised): from 31 s (48 k-points, bands at 20 k-points) to 3.0 min (48 k-points, bands at 118 k-points) on 16 vCPUs, summing to 5.0 min.", "r²SCAN+rVV10+SOC single point with band energies (12 atoms, 30 k-points, bands at 21 k-points): 79 s on 16 vCPUs (Intel Xeon).", "Together these used 11 vCPU-hours."]}}